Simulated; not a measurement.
{"formula": "Rb3La2DySe6", "space_group": "C2/m", "property": "band gap", "method": {"name": "HSE06, without phonons or spin–orbit coupling", "program": "our DFT code", "known_error": "In our tests on six semiconductors with 4f electrons in the core, HSE06's gap was narrower than the measured one, mostly an edge of absorption, by 0.35 eV on average and by up to 0.6."}, "notes": ["HSE06's band edges were sought on its k-mesh, at points where the ground state's bands lie at or near their edges, and where its own levels pointed to a narrower gap. So a place that symmetry doesn't fix is usually taken from those bands, and is only rough.", "Real 4f levels can lie within the gap, and absorb light below it.", "Coordinates of k are in the reciprocal axes of the conventional cell.", "The remaining notes are on the crystal's structure and ground state.", "Dy is calculated as trivalent, with its 4f electrons held in the core, so their moment and levels are left out. Its PAW file is pslibrary's, regenerated with an added f projector that was set by agreement with VASP."], "values": {"band_gap_eV": 2.91, "gap_type": "indirect", "valence_top_at": "Γ", "conduction_bottom_at": "zone-boundary point k = (0, 1, 0)", "least_direct_gap_eV": 3.21, "least_direct_gap_at": "near k = (0.5, 0.39, −0.47)"}, "structure": {"cell": {"a": 7.546, "b": 13.07, "c": 8.28, "beta": 107.71}, "sites": [["Rb", "2a", 0, 0, 0], ["Rb", "4g", 0, 0.3312, 0], ["La", "4h", 0, 0.1664, 0.5], ["Dy", "2d", 0, 0.5, 0.5], ["Se", "4i", 0.2467, 0, 0.7026], ["Se", "8j", 0.2278, 0.3395, 0.7019]], "relaxed_in": "r²SCAN+rVV10", "starting_structure": "a calculated one from the Alexandria database"}, "ground_state": {"method": "r²SCAN+rVV10", "program": "our DFT code", "energy_above_hull_meV_per_atom": 6, "band_gap_eV": 2.47, "magnetic_order_without_4f_moments": "none"}, "run_times": {"this_property": ["Our DFT code, HSE06 single point with band energies (12 atoms, 3×3×3 k-mesh, bands at 6 k-points): 4.4 min on 16 vCPUs (Intel Xeon)."]}}